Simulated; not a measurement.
{"formula": "Ag3ReCl2F6", "space_group": "C2/m", "property": "effective masses", "method": {"name": "r²SCAN without spin–orbit coupling or phonons, as the bare bands' conductivity masses, averaged over each edge's carriers at 300 K", "program": "The DFT code and BoltzTraP2 26.3.1"}, "notes": ["A carrier's mass is the harmonic mean over directions.", "The distance to the next band is the least at one k-point, among the states within 0.1 eV of the edge.", "Spin–orbit coupling on its heavy atoms can change the masses markedly.", "The moments are held in their order, which a real crystal may have lost at 300 K. Another order, even of nearly the same energy, can halve or double a heavy mass.", "Values are capped at 50 mₑ. A heavier mass is only rough, and the interpolation's noise can make it far too light.", "The remaining notes are on the crystal's structure and ground state.", "The magnetic orders were compared without spin–orbit coupling, which is strong on Re, and can change which is lowest.", "r²SCAN can choose the wrong magnetic order, or give one to a crystal that really has none."], "caution": "Some of these results are doubtful; see the notes after them.", "values": {"electron_mass_mₑ": 7.0, "electron_masses_by_direction_mₑ": {"along a": 3.0, "along b": 11, "along c": "over 50"}, "electron_density_of_states_mass_mₑ": 5.9, "effective_density_of_conduction_states_at_300_K_per_cm3": 3.6e+20, "distance_to_the_next_conduction_band_of_its_spin_eV": 0.89, "hole_mass_mₑ": 3.7, "hole_masses_by_direction_mₑ": {"along a": 2.2, "along b": 2.9, "along c": "over 50"}, "hole_density_of_states_mass_mₑ": 4.7, "effective_density_of_valence_states_at_300_K_per_cm3": 2.5e+20, "distance_to_the_next_valence_band_of_its_spin_eV": 0.13}, "structure": {"cell": {"a": 13.47, "b": 7, "c": 4.514, "beta": 91.01}, "sites": [["Ag", "2a", 0, 0, 0], ["Ag", "4f", 0.25, 0.25, 0.5], ["Re", "2d", 0, 0.5, 0.5], ["Cl", "4i", 0.1789, 0, 0.1715], ["F", "4i", 0.3821, 0, 0.726], ["F", "8j", 0.0626, 0.3069, 0.7313]], "relaxed_in": "r²SCAN", "starting_structure": "a calculated one from the Alexandria database"}, "ground_state": {"method": "r²SCAN", "program": "dft", "energy_above_hull_meV_per_atom": 5, "magnetic_order": "antiferromagnetic"}, "notes_on_the_results": {"notes": ["Electrons: 3.03 mₑ along a, 11.4 along b and 110 along c, with a harmonic mean of 7.03. Their density-of-states mass, with all bands and valleys, is 5.89 mₑ. At the edge's own wavevector, the next band of its spin lies 0.95 eV higher. Among the states within 0.1 eV of the edge, that vertical distance falls to about 0.89 eV.", "Holes: 2.19 mₑ along a, 2.88 along b and 1100 along c, with a harmonic mean of 3.72. Their density-of-states mass, with all bands and valleys, is 4.66 mₑ. At the edge's own wavevector, the next band of its spin lies 0.21 eV lower. Among the states within 0.1 eV of the edge, that vertical distance falls to about 0.13 eV.", "The gap of these bands, 0.20 eV, is well under HSE06's, 1.41, so their edges may be other states than the real ones, or have other shapes.", "The magnetic cell is twice as large as the crystal's primitive cell. That folds the bands, so the next band can be the same one, brought from another wavevector.", "The remaining notes are on the crystal's structure and ground state.", "Without a U, the gap in r²SCAN of a compound with moments on an open d shell can be several times too narrow."], "on_the_method": {"known_error": "We have no test on magnets or on bands as narrow as its electrons' and holes', whose masses depend strongly on the functional, and whose real carriers often hop as small polarons."}}, "run_times": {"this_property": ["r²SCAN single point with band energies, 4 runs (24 atoms, 96 k-points, spin-polarised): from 57 s (bands at 46 k-points) to 3.5 min (bands at 320 k-points) on 16 vCPUs, summing to 8.9 min.", "BoltzTraP2, band interpolation and Boltzmann transport (24 atoms, 8 bands, 188 irreducible k-points): 3 s on 4 vCPUs (AMD EPYC).", "Together these used 2.4 vCPU-hours."]}}